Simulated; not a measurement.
{"formula": "Nb4Mo2Sn3C3", "space_group": "C2/c", "property": "Bader charges", "method": {"name": "r²SCAN, with Bader's analysis of the density", "program": "our DFT code", "known_error": "In our tests on over 100 crystals, our DFT code's and VASP's mean charges of an element differed by 0.01 e in the median, and by about 0.3 e at most, in perchlorates, where our DFT code's match a calculation with all the electrons."}, "notes": ["A Bader charge is not an oxidation state: in a salt it's usually smaller, and in an alloy it also counts how the atoms share the space.", "Our own script averages the atoms' charges, and gives any maximum of the density on a bond between two like atoms of a non-metal or metalloid to those atoms.", "Electrons between the atoms, as in an electride, count as an atom's unless the density has a maximum there.", "The values leave out spin–orbit coupling.", "The remaining notes are on the crystal's structure and ground state.", "r²SCAN puts grey tin, the reference for Sn, about 0.1 eV per atom too far below white tin, the metal (against the real difference in Mehl et al., arXiv:2010.07168). So a metal's formation energy can be about 0.1 eV too high for each Sn atom, as our fit to measured intermetallics also finds, with a wide scatter. That changes its energy above the hull only where elemental Sn is a competing phase."], "structure": {"cell": {"a": 9.73, "b": 5.616, "c": 13.989, "beta": 103.43}, "sites": [["Nb", "8f", 0.1113, 0.0854, 0.084], ["Nb", "8f", 0.2228, 0.0819, 0.4158], ["Mo", "8f", 0.0561, 0.4177, 0.922], ["Sn", "4e", 0, 0.9019, 0.25], ["Sn", "8f", 0.1597, 0.4236, 0.2504], ["C", "4c", 0.25, 0.25, 0], ["C", "8f", 0.0839, 0.2498, 0.4999]], "relaxed_in": "r²SCAN", "starting_structure": "a calculated one from the Open Quantum Materials Database"}, "values": {"mean_charges_e": {"Nb": 1.31, "Mo": 0.8, "Sn": -0.53, "C": -1.75}, "mean_basin_volumes_Å3": {"Nb": 13.6, "Mo": 14.6, "Sn": 23.1, "C": 10.9}}, "ground_state": {"method": "r²SCAN", "program": "our DFT code", "energy_above_hull_meV_per_atom": 88, "magnetic_order": "none"}, "run_times": {"this_property": ["Our DFT code, r²SCAN single point with Bader charges (24 atoms, 243 k-points): 34 s on 16 vCPUs (Intel Xeon)."]}}